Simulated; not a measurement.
{"formula": "Ti(AsO4)F", "space_group": "C2/c", "property": "large polarons", "method": {"name": "r²SCAN, by Fröhlich's model and Feynman's solution of it, from the band masses, the Born charges and the vibrations at Γ", "program": "dft", "known_error": "In our tests on six simple semiconductors and halides, the electrons' coupling lay within 20% of the value that follows from measurements in five (listed by Devreese, arXiv:cond-mat/0004497) and was half of it in CuCl (whose measured phonon we took from memory), and holes, edges of d or f bands and compounds of Pb, Bi or Po weren't tested."}, "notes": ["Spin–orbit coupling is left out. Where an edge is made of the levels of As, other than s levels, it can change that carrier's mass severalfold, and the other values change with the mass.", "Masses are in electron masses, at the polar phonons' energy from each band edge, and α is the Fröhlich coupling. The model leaves out short-range forces, which can trap a carrier whatever its α.", "Here k is in the reciprocal vectors of the cell that is given.", "The remaining notes are on the crystal's structure and ground state.", "In a wide-gap oxide of Ti, V, Nb, Ta, Mo or W, the gap in r²SCAN is typically 0 to 15% below the measured edge of absorption, by our tests."], "structure": {"cell": {"a": 7.58, "b": 7.289, "c": 7.474, "beta": 119.65}, "sites": [["Ti", "4c", 0.25, 0.25, 0], ["As", "4e", 0, 0.1342, 0.25], ["O", "8f", 0.1156, 0.2702, 0.1589], ["O", "8f", 0.1716, -0.0007, 0.9412], ["F", "4e", 0, 0.6797, 0.25]], "relaxed_in": "r²SCAN", "starting_structure": "a guess, made by putting other elements into another crystal's structure, and relaxing or resizing it with learned potentials"}, "values": {"electron_frohlich_coupling": null, "electron_polaron_binding_meV": null, "electron_polaron_mass_m_e": null, "hole_frohlich_coupling": 5.05, "hole_polaron_binding_meV": 427, "hole_polaron_mass_m_e": 15, "mean_longitudinal_polar_phonon_meV": 79}, "ground_state": {"method": "r²SCAN", "program": "dft", "energy_above_hull_meV_per_atom": 0, "magnetic_order": "none"}, "notes_on_the_results": {"notes": ["ε∞ is 3.92 and ε₀ is 19.0, and 1/ε∞ − 1/ε₀, as a mean over directions, is 0.203. The longitudinal polar modes that screen most lie between 42 and 122 meV.", "Electrons, at the zone-boundary point k = (0, 1, 0): the conductivity mass is 2.4, and α uses ⟨√m⟩² = 2.7. Summed over the polar modes, α is 4.52, and with a mean phonon of 79 meV the length √(ħ/2mω) is 4.3 Å. The polaron is bound by 380 meV, and its mass is 9.3. By direction and band, the masses run from about 1.6 to 6.1 or more, so one mass stands for them only roughly. So heavy a carrier, with so short a length, may really be a small polaron, which this model doesn't describe. None of these numbers for the electrons counts as a value, since in r²SCAN another valley at the zone-boundary point k = (0.5, 0.5, −0.5), or a flat stretch of the band, lies within 0.05 eV of their edge, and the model leaves that out.", "Holes, at Γ: the conductivity mass is 3.1, and α uses ⟨√m⟩² = 3.3. Summed over the polar modes, α is 5.05, and with a mean phonon of 78 meV the length √(ħ/2mω) is 3.8 Å. The polaron is bound by 427 meV, and its mass is 15. So heavy a carrier, with so short a length, may really be a small polaron, which this model doesn't describe. Another valley at the zone-boundary point k = (0.5, 0.5, 0), 0.13 eV further from the gap, is left out."]}, "run_times": {"this_property": ["r²SCAN DFPT Γ-point phonons, permittivity and Born charges with their ground state (14 atoms, 63 k-points, further k-points of its own for the field's response): 28 s on 16 vCPUs (AMD EPYC).", "r²SCAN single point with band energies, 2 runs (14 atoms, 63 k-points, bands at 105 k-points): 9 s each on 16 vCPUs.", "r²SCAN single point with band energies, 6 runs (14 atoms, 63 k-points, bands at 7 k-points): 8 to 10 s each on 4 vCPUs (AMD EPYC), summing to 55 s.", "Together these used 16 vCPU-minutes."]}}